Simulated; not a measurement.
{"formula": "Y3Mg2Ir2PtZn", "space_group": "Amm2", "property": "surface energy and work function", "of": {"face": "(0 0 1)", "terminations": ["2 Mg, with Ir2Pt at 0.91 Å beneath it as cut", "Zn, with 2 Y at 0.32 Å beneath it as cut"]}, "method": {"name": "r²SCAN on a slab", "program": "dft", "known_error": "In our r²SCAN tests, work functions were 0.2 eV too low on average and up to 0.7 (37 faces of 16 crystals), and five elements' mean surface energies within 21% of measurement; compounds' are untested."}, "notes": ["The surface stress is rough: in our test on one face of a metal, it went from 0.8 to 1.9 N/m with the mesh and the thickness.", "The cut breaks 16.0 Y–Mg (3.21 to 3.32 Å), 8.0 Y–Ir (2.93 Å), 4.0 Ir–Zn (2.76 Å), 4.0 Mg–Ir (2.78 Å), 4.0 Y–Y (3.67 Å), 4.0 Y–Zn (3.07 Å) and 2.0 Y–Pt (3.11 Å) bonds per nm², for the two new faces together.", "The slab's two sides differ, so its energy and stress are their means, and any pair of numbers is in the order of the terminations.", "The slab is bare and stoichiometric. A learned potential (PET-OMat) chose its cut and starting positions, from which r²SCAN relaxed it, with its middle held. A reconstruction may have been missed, and no other thickness was tried.", "The values leave out spin–orbit coupling."], "values": {"mean_surface_energy_J_per_m2": 1.24, "work_function_eV": [3.59, 2.95], "mean_tensile_surface_stress_averaged_over_directions_N_per_m": 1.7, "outer_atoms_move_out_from_slab_middle_A": [{"Mg": 0.01}, {"Zn": -0.19}]}, "structure": {"cell": {"a": 3.971, "b": 12.562, "c": 7.253}, "sites": [["Y", "2a", 0, 0, 0], ["Y", "4d", 0, 0.2017, 0.3671], ["Mg", "4e", 0.5, 0.1221, 0.7003], ["Ir", "4e", 0.5, 0.1667, 0.0763], ["Pt", "2a", 0, 0, 0.5708], ["Zn", "2b", 0.5, 0, 0.3234]], "relaxed_in": "r²SCAN", "starting_structure": "a calculated one from the Open Quantum Materials Database", "slab": {"atoms": 27, "thickness_A": 10.9, "surface_cell": {"a": 3.97, "b": 12.56, "gamma": 90.0}}}, "ground_state": {"method": "r²SCAN", "program": "dft", "energy_above_hull_meV_per_atom": 4, "magnetic_order": "none"}, "notes_on_the_results": {"notes": ["Another cut of this face gives 1.27 J/m², as the mean of its two sides."]}, "run_times": {"this_property": ["The learned potential PET-OMat, first guess at the structure, which DFT may not use (9 atoms): 11 s on 4 vCPUs (AMD EPYC).", "The learned potential PET-OMat, screening and relaxations of candidate slabs, 4 runs (at most 112 atoms): from 53 s (1 face) to 4.0 min (12 faces) on 16 vCPUs (AMD EPYC), summing to 6.9 min.", "r²SCAN relaxation in a fixed cell, 5 runs (cell with vacuum): from 37 s (18 atoms, 50 k-points, 5 steps) to 2.1 min (54 atoms, 15 k-points, 6 steps) on 16 vCPUs (Intel Xeon), summing to 5.7 min.", "r²SCAN single point, 9 runs: from 28 s (18 atoms, 112 k-points, cell with vacuum) to 2.6 min (54 atoms, 35 k-points, cell with vacuum) on 16 vCPUs, summing to 11 min.", "Together these used 6.4 vCPU-hours.", "These runs were for 5 cuts of its faces together."]}}